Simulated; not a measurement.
{"formula": "Cu6OF11", "space_group": "Amm2", "property": "a calculation that gave no result", "of": {"calculation": "magnetocrystalline anisotropy", "settings": {"functional": "r2SCAN", "self-consistent": false}}, "method": {"name": "magnetocrystalline anisotropy, for the crystal as relaxed in r²SCAN", "program": "dft"}, "notes": ["The remaining notes are on the crystal's structure and ground state.", "Without a U, r²SCAN can turn an insulating oxide or halide with moments into a metal.", "r²SCAN can give a metal moments that are too large, or that the real one lacks, and can choose the wrong order."], "caution": "The crystal's structure or ground state is in some doubt; see the notes after the results.", "structure": {"cell": {"a": 2.907, "b": 7.068, "c": 20.461}, "sites": [["Cu", "2a", 0, 0, 0], ["Cu", "2a", 0, 0, 0.3208], ["Cu", "2a", 0, 0, 0.6572], ["Cu", "2b", 0.5, 0, 0.1728], ["Cu", "2b", 0.5, 0, 0.4864], ["Cu", "2b", 0.5, 0, 0.8281], ["O", "2a", 0, 0, 0.2294], ["F", "2a", 0, 0, 0.11], ["F", "2a", 0, 0, 0.4238], ["F", "2a", 0, 0, 0.5473], ["F", "2a", 0, 0, 0.7666], ["F", "2a", 0, 0, 0.8899], ["F", "4e", 0.5, 0.1764, 0.6567], ["F", "4e", 0.5, 0.1793, 0.9976], ["F", "4e", 0.5, 0.1867, 0.3276]], "relaxed_in": "r²SCAN", "starting_structure": "a calculated one from the Alexandria database"}, "ground_state": {"method": "r²SCAN", "program": "dft", "energy_above_hull_meV_per_atom": 52, "magnetic_order": "ferrimagnetic", "kind_of_order_is_decided_in_this_method": false}, "notes_on_the_results": {"notes": ["The anisotropy is not settled, since the spins' response to spin–orbit coupling comes out unstable. An unstable response may be the method's fault, or the calculated collinear order may be no minimum.", "The remaining notes are on the crystal's structure and ground state.", "The crystal's relaxation began in space group C2 with 18 atoms in the primitive cell, and ended within 0.03 Å of the higher symmetry of space group Amm2.", "Started from a learned potential's guess instead, DFT relaxes the crystal into another form, with space group P1 and 11.15 Å³ per atom, which is 12 meV per atom lower.", "Another structure of this formula, one from the Materials Project in space group P1, lies 14 meV per atom below the crystal.", "The magnetic order is undecided, since the lowest states are too close to rank with confidence."]}, "run_times": {"this_calculation": ["r²SCAN single point with force-theorem magnetic anisotropy, stopped by an error, 3 runs (18 atoms, 225 k-points, spin-polarised): 3.4 to 7.3 min each on 16 vCPUs (Intel Xeon), summing to 15 min."]}}